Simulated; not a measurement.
{"formula": "BaCo2Sn2O7", "space_group": "C2/m", "property": "phonon spectrum", "method": {"name": "harmonic phonons by finite displacements in r²SCAN+U", "program": "The DFT code for the forces and phonopy 4.13 for the interpolation, with our own scripts for the force constants and sums", "known_error": "In our tests of r²SCAN on magnetic insulators, mostly with a U, the highest optical frequency at Γ, without any longitudinal shift, was typically 1% from the measured one and at worst 35% (17 crystals), and the entropy, which lacks the spins' part, up to 22% too low (4)."}, "notes": ["The force constants are from frozen waves at 6 distinct wavevectors, on a superlattice that is at least 8 Å across.", "The LO–TO splitting is from Born charges and ε∞ found by perturbation theory with PBEsol+U, on the crystal as relaxed in PBEsol+U, with a U of 3.32 eV on Co, so the longitudinal modes and the highest frequency are less sure than the rest.", "The optical frequencies at Γ are without the shift of the longitudinal modes.", "On a superlattice under 10 Å across the displacements may be off by 5% or more, since it has few of the long waves on which they rest.", "The sums over the modes are given whether or not the crystal survives to each temperature, and leave out anharmonicity, thermal expansion and the spins' part.", "An instability between the calculated wavevectors could be missed, as could a weak one to a uniform strain.", "The Debye temperature is that of a Debye spectrum with the same mean frequency, and can lie far from the usual one, which rests on the sound waves.", "The dispersion's lines are in the reciprocal axes of the conventional cell, and run from Γ up to the wave that doubles the primitive cell. A point with * is interpolated, which is least sure for the lowest branches, and can make a real mode imaginary. At ζ = 0 the longitudinal modes have their shift for that direction. On a superlattice under 10 Å across, a low mode with * can be off by half or more, as one was in our test of HfVGe.", "Wavevectors q are in the reciprocal axes of the conventional cell.", "The values leave out spin–orbit coupling.", "The remaining notes are on the crystal's structure and ground state.", "In our tests on oxides, the gap in r²SCAN with a U missed measured ones by 0.5 eV on average, and was about as often too wide as too narrow.", "r²SCAN+U can choose the wrong magnetic order, or give one to a crystal that really has none.", "With a U, an order of the d orbitals can distort a crystal far more than it really does."], "caution": "Some of these results are doubtful; see the notes after them.", "structure": {"cell": {"a": 5.888, "b": 5.899, "c": 9.079, "beta": 108.89}, "sites": [["Ba", "2a", 0, 0, 0], ["Co", "4h", 0, 0.2476, 0.5], ["Sn", "4i", 0.3827, 0, 0.7651], ["O", "2b", 0, 0.5, 0], ["O", "4i", 0.2668, 0, 0.5269], ["O", "8j", 0.1266, 0.2485, 0.7565]], "relaxed_in": "r²SCAN+U (U = 2.3 eV on Co)", "starting_structure": "a calculated one from the Alexandria database"}, "values": {"has_imaginary_modes": false, "highest_frequency_cm-1": 778, "optical_frequencies_at_gamma_cm-1": [105, 105, 111, 112, 116, 151, 153, 160, 209, 209, 212, 218, 221, 223, 251, 257, 262, 263, 267, 268, 289, 403, 417, 422, 454, 460, 553, 561, 592, 592, 594, 597, 737], "highest_longitudinal_frequency_at_gamma_cm-1": 775, "frequencies_at_zone_boundary_cm-1": {"q = (0, 0, 1/2)": [57, 57, 72, 72, 95, 123, 125, 128, 151, 152, 157, 160, 206, 212, 222, 224, 246, 257, 259, 261, 263, 264, 278, 402, 412, 417, 431, 454, 460, 546, 592, 593, 593, 596, 599, 778], "q = (1/2, 1/2, 1/2)": [70, 96, 111, 112, 118, 124, 142, 145, 173, 189, 191, 204, 222, 228, 234, 234, 240, 247, 272, 278, 293, 296, 318, 323, 401, 430, 431, 455, 472, 530, 537, 595, 596, 597, 661, 746], "q = (1/2, 1/2, 0)": [70, 96, 110, 111, 118, 126, 136, 151, 163, 190, 191, 212, 224, 225, 234, 240, 242, 247, 272, 276, 286, 297, 319, 324, 400, 430, 431, 461, 466, 528, 540, 594, 595, 598, 661, 746], "q = (1, 0, 0)": [81, 102, 105, 110, 122, 126, 139, 139, 147, 167, 191, 205, 227, 228, 233, 241, 259, 269, 286, 294, 310, 326, 327, 350, 367, 370, 373, 456, 457, 489, 508, 542, 545, 622, 702, 751], "q = (1, 0, 1/2)": [81, 100, 106, 121, 121, 130, 133, 142, 147, 167, 192, 200, 222, 225, 238, 240, 260, 271, 284, 298, 308, 326, 327, 353, 366, 369, 372, 455, 458, 490, 508, 542, 545, 622, 702, 752]}, "dispersion_cm-1": {"(ζ, 0, 0)": {"ζ = 0": [0, 0, 0, 105, 110, 111, 112, 119, 151, 154, 160, 209, 212, 212, 218, 221, 231, 257, 262, 263, 267, 268, 280, 316, 417, 422, 454, 460, 479, 553, 562, 591, 594, 597, 659, 743], "ζ = 1/2*": [74, 82, 101, 114, 116, 145, 150, 156, 170, 177, 177, 202, 213, 216, 239, 241, 247, 248, 254, 269, 291, 319, 320, 331, 387, 392, 419, 490, 497, 520, 544, 553, 562, 621, 694, 755], "ζ = 1": [81, 102, 105, 110, 122, 126, 139, 139, 147, 167, 191, 205, 227, 228, 233, 241, 259, 269, 286, 294, 310, 326, 327, 350, 367, 370, 373, 456, 457, 489, 508, 542, 545, 622, 702, 751]}, "(0, ζ, 0)": {"ζ = 0": [0, 0, 0, 105, 111, 112, 114, 116, 151, 153, 160, 209, 209, 212, 218, 223, 231, 251, 261, 262, 267, 268, 289, 305, 403, 422, 454, 460, 488, 553, 561, 592, 594, 597, 668, 737], "ζ = 1/2*": [74, 78, 100, 103, 119, 142, 144, 160, 161, 170, 172, 190, 199, 223, 231, 239, 247, 254, 256, 267, 279, 307, 316, 322, 381, 383, 410, 485, 501, 513, 534, 547, 558, 614, 684, 747], "ζ = 1": [81, 102, 105, 110, 122, 126, 139, 139, 147, 167, 191, 205, 227, 228, 233, 241, 259, 269, 286, 294, 310, 326, 327, 350, 367, 370, 373, 456, 457, 489, 508, 542, 545, 622, 702, 751]}, "(0, 0, ζ)": {"ζ = 0": [0, 0, 0, 105, 105, 111, 112, 131, 151, 153, 160, 209, 212, 218, 221, 222, 230, 251, 257, 262, 263, 267, 268, 401, 411, 417, 422, 454, 460, 553, 585, 591, 592, 594, 597, 775], "ζ = 1/4*": [33, 33, 58, 90, 90, 119, 121, 131, 151, 153, 160, 184, 208, 214, 222, 223, 249, 250, 254, 260, 264, 265, 275, 402, 412, 417, 427, 454, 460, 549, 592, 592, 593, 594, 596, 777], "ζ = 1/2": [57, 57, 72, 72, 95, 123, 125, 128, 151, 152, 157, 160, 206, 212, 222, 224, 246, 257, 259, 261, 263, 264, 278, 402, 412, 417, 431, 454, 460, 546, 592, 593, 593, 596, 599, 778]}}, "density_of_states": {"bin_width_cm-1": 40, "percent_of_modes": [0, 4, 9, 10, 9, 11, 12, 7, 4, 4, 4, 4, 4, 7, 4, 3, 1, 1, 2, 0]}, "mean_frequency_cm-1": 311, "mean_frequency_by_element_cm-1": {"Ba": 102, "Co": 206, "Sn": 214, "O": 398}, "debye_temperature_of_the_mean_frequency_K": 596, "widest_gap_cm-1": 34, "branch_groups": [{"branches": 35, "range_cm-1": [0, 703], "kinetic_energy_percent": {"O": 57, "Co": 17, "Sn": 17}}, {"branches": 1, "range_cm-1": [737, 778], "kinetic_energy_percent": {"O": 97}}], "zero_point_energy_meV_per_atom": 57.8, "vibrational_free_energy_meV_per_atom": {"50 K": 58, "100 K": 56, "200 K": 45, "298 K": 27, "600 K": -69, "1000 K": -252}, "vibrational_entropy_J_per_K_mol_atoms": {"50 K": 1.3, "100 K": 5.5, "200 K": 14.6, "298 K": 22.0, "600 K": 37.5, "1000 K": 49.8}, "isochoric_heat_capacity_J_per_K_mol_atoms": {"50 K": 3.3, "100 K": 9.3, "200 K": 16.7, "298 K": 20.2, "600 K": 23.5, "1000 K": 24.4}, "isochoric_specific_heat_at_298_K_J_per_g_K": 0.401, "mean_on_site_force_constant_N_per_m": {"Ba": 99, "Co": 171, "Sn": 409, "O": 178}, "rms_displacement_along_one_axis_at_298_K_Å": {"Ba": 0.082, "Co": 0.071, "Sn": 0.055, "O": 0.084}, "rms_displacement_along_one_axis_at_0_K_Å": {"Ba": 0.036, "Co": 0.04, "Sn": 0.029, "O": 0.058}, "rms_displacement_by_axis_at_298_K_Å": {"Ba": {"a": 0.075, "b": 0.075, "c": 0.092}, "Co": {"a": 0.066, "b": 0.063, "c": 0.078}, "Sn": {"a": 0.057, "b": 0.057, "c": 0.052}, "O": {"a": 0.084, "b": 0.083, "c": 0.085}}}, "ground_state": {"method": "r²SCAN+U", "program": "dft", "energy_above_hull_meV_per_atom": 49, "magnetic_order": "antiferromagnetic"}, "notes_on_the_results": {"notes": ["The zone's boundary is listed only where a wave doubles the cell. The softest mode there has 49% of its kinetic energy on Ba and 40% on Sn, and moves the atoms mostly along b. Ba moves furthest.", "The forces are those of its calculated antiferromagnetic order at 0 K.", "Its d or f orbitals are ordered, and how its modes split depends on which of their states the search found.", "The remaining notes are on the crystal's structure and ground state.", "The crystal's structure is within 0.1 Å of space group I4/mmm.", "The crystal's relaxation began in space group I4/mmm with 12 atoms in the primitive cell, and didn't keep that symmetry."]}, "run_times": {"this_property": ["r²SCAN+U single point, 100 runs (spin-polarised): from 41 s (24 atoms, 96 k-points) to 6.7 min (48 atoms, 48 k-points) on 16 vCPUs, summing to 2.9 h.", "PBEsol+U single point, 4 runs (24 atoms, spin-polarised): from 24 s to 38 s (both of those: 36 k-points) on 4 vCPUs (Intel Xeon), summing to 2.1 min.", "PBEsol+U single point (24 atoms, 192 k-points, spin-polarised): 24 s on 16 vCPUs (AMD EPYC).", "PBEsol+U search for the lowest filling of the orbitals, 2 runs (24 atoms, 12 k-points, spin-polarised, light settings): 22 s to 2.9 min each on 4 vCPUs (Intel Xeon).", "PBEsol+U relaxation, 2 runs (24 atoms, spin-polarised): 24 s (72 k-points, 7 steps) and 26 s (144 k-points, 2 steps) on 16 vCPUs.", "PBEsol+U single point with band energies, 2 runs (24 atoms, 144 k-points, spin-polarised): 23 s (bands at 5 k-points) and 66 s (bands at 159 k-points) on 16 vCPUs.", "PBEsol+U DFPT permittivity and Born charges with their ground state (24 atoms, 72 k-points, 480-point k-mesh for the field's response in a reduced basis, spin-polarised): 5.6 min on 32 vCPUs (AMD EPYC).", "phonopy, phonon spectrum and thermal properties from given force constants (12 atoms): 10 s on 4 vCPUs (Intel Xeon).", "phonopy, phonon density of states from given force constants (12 atoms): 5 s on 4 vCPUs (Intel Xeon).", "phonopy, phonon dispersion from given force constants (12 atoms): 1 s on 4 vCPUs (Intel Xeon).", "Together these used 50 vCPU-hours."]}}